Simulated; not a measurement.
{"formula": "CuAlGeSe4", "space_group": "I-4", "property": "second-order optical susceptibility", "method": {"name": "r²SCAN perturbation theory to third order, for the electrons at low frequency with the ions held", "program": "The DFT code, with our own scripts for the figures over directions", "known_error": "In our tests on CdTe, ZnGeP₂, GaAs and ZnO, whose gaps in r²SCAN are under 1.5 eV, the largest entries were 1.2, 1.2, 1.35 and 3.2 times those measured with infrared light (ZnO's by Zu et al., arXiv:2304.14532), and a smaller entry was far rougher."}, "notes": ["The response has local fields but no excitons, and keeps r²SCAN's own gap, which is about 1.3 eV on its k-mesh, though a mesh can miss the band edges.", "d is half of χ⁽²⁾, in Voigt's notation with x, y and z along a, b and c. Symmetry, and Kleinman's at low frequency, gives the entries that aren't listed, and all change sign in the inverted crystal.", "A powder's d is Kurtz and Perry's root mean square over orientations, which ignores phase matching. The largest d is a size, without its sign.", "Copper's filled 3d levels lie too high in r²SCAN, which often makes the gap far too narrow, so the electrons' response may be several times too large.", "A direction in square brackets is a lattice vector's.", "The remaining notes are on the crystal's structure and ground state.", "r²SCAN puts Cu's and Ag's filled d levels too high, so such a compound's gap is typically 0.6 to 1.1 eV too narrow, and can close."], "structure": {"cell": {"a": 5.526, "c": 10.735}, "sites": [["Cu", "2a", 0, 0, 0], ["Al", "2c", 0, 0.5, 0.25], ["Ge", "2b", 0, 0, 0.5], ["Se", "8g", 0.2359, 0.2582, 0.6312]], "relaxed_in": "r²SCAN", "starting_structure": "a calculated one from the Materials Project"}, "values": {"powder_d_pm_per_V": 38.1, "largest_d_with_pump_and_harmonic_polarised_alike_pm_per_V": 52.0, "light_polarised_for_that_d": "along [221]", "d_pm_per_V": {"d14": 45.0, "d31": 2.4}, "refractive_indices_for_light_polarised": {"across c": 2.902, "along c": 2.822}, "miller_ratio_pm_per_V": 0.099}, "ground_state": {"method": "r²SCAN", "program": "dft", "energy_above_hull_meV_per_atom": 0, "magnetic_order": "none"}, "notes_on_the_results": {"notes": ["Miller's ratio is the powder's d over the cube of the mean linear susceptibility. The run bounds its own numerical error at 0.01 pm/V in an entry of d."]}, "run_times": {"this_property": ["r²SCAN DFPT Raman tensors and χ⁽²⁾ with their ground state (7 atoms, 4×4×4 k-mesh, 7×7×7 k-mesh for the density and further k-points of its own for the field's response): 11 min on 16 vCPUs (Intel Xeon)."]}}